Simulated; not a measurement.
{"formula": "KCoMnCl5", "space_group": "C2/c", "property": "magnetic ground state among collinear orders", "method": {"name": "r²SCAN+U+rVV10 (U = 2.3 eV on Co and 1.7 eV on Mn)", "program": "dft", "known_error": "On oxides and halides with a U in our tests, it told rightly whether a magnet has a net moment or is an antiferromagnet in 158 of 184, missed measured ordered moments by 0.3 μB on average, and gave an order to 10 of 11 that really have none. Its competing phases and elements may have used any of our builds. Put on one zero, their energies agreed within 0.13 meV per atom in nine of ten, but about one magnetic run in fifty ended in another state."}, "notes": ["The moments are spins alone, and a site's is that within a sphere whose radius is about 0.4 of its atom's shortest bond.", "A label such as Cl2 counts that element's sites, in the structure's order.", "In our tests on five chlorides and bromides, the gap in r²SCAN with a U was up to 1.5 eV too narrow."], "caution": "Some of these results are doubtful; see the notes after them.", "values": {"magnetic_order": "antiferromagnetic", "kind_of_order_is_decided_in_this_method": true, "net_moment_μB_per_formula_unit": 0.0, "site_moments_μB": {"Co": [2.58, -2.58], "Mn": [4.42, -4.42], "Cl2": [0.06, -0.06, 0.02, -0.02]}, "list_of_orders": [{"order": "the ground state's order (spins opposed in half of the Co–Mn pairs at 4.25 Å, all at 4.52 Å, all of the Mn–Mn pairs at 4.53 Å and half of the Co–Co pairs at 5.15 Å)", "energy_meV_per_magnetic_atom": -25}, {"order": "Co opposed to Mn (spins opposed in all of the Co–Mn pairs at 4.25 Å, all at 4.52 Å, none of the Mn–Mn pairs at 4.53 Å and none of the Co–Co pairs at 5.15 Å)", "energy_meV_per_magnetic_atom": -25}, {"order": "spins opposed in half of the Co–Mn pairs at 4.25 Å, half at 4.52 Å, all of the Mn–Mn pairs at 4.53 Å and none of the Co–Co pairs at 5.15 Å", "energy_meV_per_magnetic_atom": -19.6}, {"order": "parallel spins", "energy_meV_per_magnetic_atom": 0}]}, "structure": {"cell": {"a": 8.495, "b": 11.391, "c": 9.063, "beta": 111.8}, "sites": [["K", "4e", 0, 0.3467, 0.25], ["Co", "4e", 0, 0.6847, 0.25], ["Mn", "4a", 0, 0, 0], ["Cl", "4e", 0, 0.0772, 0.25], ["Cl", "8f", 0.1188, 0.2037, 0.6113], ["Cl", "8f", 0.1868, 0.4297, 0.9448]], "relaxed_in": "r²SCAN+U+rVV10 (U = 2.3 eV on Co and 1.7 eV on Mn)", "starting_structure": "a calculated one from the Alexandria database"}, "ground_state": {"method": "r²SCAN+U+rVV10", "program": "dft", "energy_above_hull_meV_per_atom": 35}, "notes_on_the_results": {"notes": ["By their coarse meshes of k-points, the list's energies can be several meV off.", "Spins are opposed in half of the Co–Mn pairs at 4.25 Å and in all at 4.52 Å.", "This is the lowest state found from ten collinear starts. The list's distances and energies, per Co or Mn atom, are from rougher runs with fewer k-points, on the structure relaxed from parallel spins. With the full k-points, and relaxed only where that promised a gain, this state lies 25 meV per Co or Mn atom below parallel spins. Relaxing this order promised next to no gain, so its structure is the one to which the parallel start relaxed. In rougher runs, whose k-points may differ, another magnetic order lies only 0.8 meV per Co or Mn atom above the one that is given, and has a gap in r²SCAN+U+rVV10 that is about 0.4 eV narrower. The list leaves out further states, from −19.1 up.", "By our own fit to the orders' energies, the Co–Mn pairs at 4.25 Å favour opposed spins, yet this order has half of them parallel. So a non-collinear order, which this search leaves out, may be lower.", "The electrons with a U may settle in several states, and this is the lowest that a search found in this cell."]}}